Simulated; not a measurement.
{"formula": "Pd2MnGe", "space_group": "Fm-3m", "property": "phonon-limited electrical resistivity", "method": {"name": "An attempt at harmonic phonons and their coupling to each spin's electrons by linear response in PBEsol, without spin–orbit coupling", "program": "dft", "known_error": "It leaves out magnons and disorder of the spins, and in our tests it gave 0.24 to 0.79 times the measured resistivities of seven magnets that are ordered at 300 K, and Fe's current a polarisation of 21%, against 77% measured in a film (arXiv:2412.20531)."}, "notes": ["It's in PBEsol since we don't run r²SCAN's linear response on magnets.", "The remaining notes are on the crystal's structure and ground state.", "r²SCAN can give a metal moments that are too large, or that the real one lacks, and can choose the wrong order."], "structure": {"cell": {"a": 6.187}, "sites": [["Pd", "8c", 0.25, 0.25, 0.25], ["Mn", "4a", 0, 0, 0], ["Ge", "4b", 0.5, 0.5, 0.5]], "relaxed_in": "r²SCAN", "starting_structure": "a calculated one from the Materials Project"}, "values": {"resistivity_300K_microohm_cm": null}, "ground_state": {"method": "r²SCAN", "program": "dft", "energy_above_hull_meV_per_atom": 63, "magnetic_order": "ferromagnetic"}, "notes_on_the_results": {"notes": ["No value is given. In PBEsol it has an imaginary harmonic phonon, of 4.2i meV at q = (0.67, 0.67, 0) in the reciprocal axes of the cell that is given. In this magnetic order the crystal may distort, or be held by its atoms' own motion, or the functional may be wrong. A mode this small can also come from too few k-points. In that phonon, Pd has 57% of the atoms' mean square displacement, Mn 22% and Ge 21%. Of the mean square motion between Pd and its nearest neighbours (Ge and Mn), nearly all is across the bonds. The run stops at the first phonon past about 2.5i meV, so any that it hadn't reached may be more strongly imaginary. For the linear response, the crystal was first relaxed again in PBEsol, where its volume is 3.2% smaller. The moments within its atoms' spheres are 8% below the ground state's, and its net moment is 4.07 μB per formula unit, against the ground state's 4.34."]}, "run_times": {"this_property": ["PBEsol single point (4 atoms, 6×6×6 k-mesh, spin-polarised): 4 s on 4 vCPUs (AMD EPYC).", "PBEsol relaxation, 2 runs (4 atoms, spin-polarised): 7 s (9×9×9 k-mesh, 5 steps) and 15 s (15×15×15 k-mesh, 4 steps) on 4 vCPUs (AMD EPYC).", "PBEsol DFPT electron–phonon coupling with its ground state and Boltzmann resistivity, stopped early after an imaginary phonon (4 atoms, 9×9×9 k-mesh, 3×3×3 q-mesh, spin-polarised): 3.8 min on 16 vCPUs (AMD EPYC).", "Together these used 63 vCPU-minutes."]}}